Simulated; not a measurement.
{"material": "amorphous Ti₀.₉Hf₀.₁O₂ on monolayer MoS₂", "family": "amorphous insulators on monolayer channels", "design": {"channel": "MoS2", "host": "Ti", "guest": "Hf", "share": 0.1, "nitrogen": 0}, "what": "one cell of amorphous Ti₀.₉Hf₀.₁O₂", "formula": "Hf3Ti31O68", "method": "Quenched from the melt with the learned potential PET-MAD, which also gave the vibrations, and relaxed with its cell in r²SCAN (our DFT code). The gap with vibrations is from one snapshot, so its difference from the gap at rest is noisy. A gap is at Γ. It passes over one filled level for every 20 anions, and up to as many empty ones that are spread over fewer than ten atoms. The number of empty levels that are passed over is 0 in r²SCAN, 0 in HSE06, and in dielectric-dependent PBE0 0 at rest and 3 in the snapshot. So those four gaps may not all end on the same level. With no empty level passed over in each, and the same filled ones, the gaps would be 3.32, 4.51, 5.00 and 4.64 eV. Our DFT code is version 0.2.0, and VASP is version 6.6.1, in our patched build r10. PET-MAD gives forces in two ways, as the gradient of its energy and by a quicker direct prediction, which needn't agree with it. This cell was quenched with the gradient, and the glasses in the method's own check against measurements with the direct forces. The optical permittivity is from r²SCAN in VASP.", "check_against_measurements": {"summary": "This method failed its check, against 20 barriers for holes by photoemission on MoS₂ and WS₂ of one or more layers. A change of insulator was 1.31 eV off (root mean square), where 0.5 was allowed and predicting no change gives 1.28. The values were 1.0 eV off, and the worst, one each of TiO₂ and ZnO, 2.5 eV. Three changes of channel on silica were 0.95 eV off, against 0.57. Six conduction edges by internal photoemission were from 0.4 eV too low to 1.4 eV too high. These figures are from before hydrogen was tethered to the anions in the melt. The channel's gap, which the barrier for electrons subtracts, is unchecked, as are the density, the permittivity and the bonds.", "properties": {}}, "caveats": ["By our own rule, a cell is partly crystallised if its cations' strongest Bragg peak is over half a perfect crystal's. Glassy ones have 0.15 to 0.4 of it, and some lie between.", "The hybrid's gaps of these glasses can miss those of real films by about 2 eV either way. Silica's is 9.9 eV against a measured 8.9 (Afanas'ev and Stesmans, 2000)."], "quench_ps": 13.8, "partly_crystallised": false, "density_g_cm3": 3.764, "optical_permittivity_zz": 4.511, "gap_ev": {"r2scan": 3.323, "hse06": 4.507, "dielectric_dependent_pbe0": 5.001, "dielectric_dependent_pbe0_with_vibrations": 4.815}, "cations": {"Hf": {"anions_around": 6.0, "median_bond_angstrom": 2.076}, "Ti": {"anions_around": 5.323, "median_bond_angstrom": 1.934}}, "largest_force_left_ev_angstrom": 0.018, "structure_from_learned_potential": {"lattice_angstrom": [[11.123, 0.0, 0.0], [0.0, 11.123, 0.0], [0.0, 0.0, 11.123]], "sites_fractional": [["O", 0.2389, 0.2734, 0.4788], ["Ti", 0.4825, 0.7933, 0.2515], ["Ti", 0.0337, 0.092, 0.8228], ["O", 0.9633, 0.9489, 0.8949], ["Ti", 0.6537, 0.1944, 0.9415], ["O", 0.8346, 0.748, 0.7755], ["O", 0.7945, 0.3182, 0.3201], ["Ti", 0.7899, 0.2611, 0.6993], ["O", 0.6696, 0.3566, 0.65], ["O", 0.0618, 0.8434, 0.1547], ["Ti", 0.3933, 0.3021, 0.3897], ["O", 0.7211, 0.9717, 0.6062], ["O", 0.9746, 0.9252, 0.6518], ["O", 0.6361, 0.9016, 0.7971], ["O", 0.7755, 0.2981, 0.8666], ["Ti", 0.269, 0.8556, 0.8519], ["O", 0.1279, 0.2571, 0.2133], ["O", 0.3598, 0.2338, 0.7769], ["Ti", 0.6989, 0.928, 0.1278], ["O", 0.476, 0.5095, 0.0096], ["O", 0.5679, 0.0292, 0.4527], ["Ti", 0.6797, 0.6307, 0.3553], ["O", 0.4094, 0.7471, 0.8553], ["O", 0.081, 0.6226, 0.2506], ["O", 0.4891, 0.8508, 0.6221], ["O", 0.5669, 0.749, 0.3856], ["O", 0.1817, 0.5315, 0.4246], ["O", 0.5285, 0.9543, 0.1861], ["O", 0.3917, 0.9149, 0.3509], ["O", 0.6386, 0.6751, 0.9145], ["Ti", 0.1009, 0.2936, 0.0543], ["Ti", 0.8307, 0.415, 0.9852], ["Ti", 0.3012, 0.0872, 0.7218], ["O", 0.5941, 0.6358, 0.6818], ["O", 0.7595, 0.5479, 0.0518], ["O", 0.3473, 0.6881, 0.2922], ["O", 0.3538, 0.4246, 0.2969], ["Ti", 0.4944, 0.0606, 0.3116], ["O", 0.7792, 0.1905, 0.5242], ["Ti", 0.5944, 0.6085, 0.0827], ["O", 0.6454, 0.5266, 0.4726], ["O", 0.4601, 0.7161, 0.0969], ["O", 0.4862, 0.4127, 0.7503], ["O", 0.8608, 0.5148, 0.8556], ["O", 0.9305, 0.3261, 0.6337], ["Ti", 0.9898, 0.9196, 0.3044], ["Ti", 0.3663, 0.8717, 0.5102], ["O", 0.5132, 0.2567, 0.9685], ["O", 0.5296, 0.2401, 0.2926], ["Ti", 0.6861, 0.2445, 0.2327], ["Ti", 0.8893, 0.3222, 0.457], ["O", 0.8764, 0.1122, 0.7616], ["Ti", 0.2593, 0.5617, 0.2746], ["Ti", 0.1652, 0.1783, 0.3461], ["O", 0.6567, 0.7711, 0.1789], ["Ti", 0.7405, 0.0494, 0.4551], ["O", 0.9685, 0.6999, 0.0029], ["O", 0.9812, 0.4051, 0.0464], ["Ti", 0.5602, 0.9919, 0.6712], ["Ti", 0.8145, 0.659, 0.908], ["O", 0.1306, 0.1767, 0.6996], ["O", 0.8694, 0.9713, 0.404], ["O", 0.2245, 0.7708, 0.9921], ["O", 0.0263, 0.2347, 0.4431], ["Ti", 0.3463, 0.6331, 0.9811], ["Ti", 0.227, 0.5732, 0.5717], ["O", 0.8453, 0.6681, 0.3659], ["O", 0.1852, 0.0067, 0.8351], ["Hf", 0.828, 0.9248, 0.7527], ["O", 0.047, 0.8069, 0.4069], ["Ti", 0.9984, 0.6248, 0.4084], ["Ti", 0.1099, 0.3013, 0.5947], ["O", 0.3886, 0.5469, 0.5704], ["Hf", 0.3881, 0.3773, 0.9029], ["Ti", 0.5606, 0.7497, 0.7895], ["Ti", 0.5449, 0.5032, 0.603], ["O", 0.442, 0.1072, 0.6181], ["O", 0.1025, 0.0313, 0.3239], ["O", 0.6112, 0.5438, 0.2312], ["O", 0.6241, 0.1531, 0.7574], ["Ti", 0.5096, 0.2616, 0.6789], ["O", 0.3376, 0.1461, 0.3278], ["O", 0.1686, 0.4364, 0.653], ["Ti", 0.934, 0.8704, 0.0347], ["O", 0.2958, 0.5331, 0.8702], ["O", 0.6955, 0.0826, 0.2722], ["O", 0.0366, 0.1764, 0.9574], ["O", 0.4815, 0.329, 0.5257], ["Hf", 0.1057, 0.8317, 0.5858], ["O", 0.2725, 0.7456, 0.5233], ["O", 0.1856, 0.7794, 0.7447], ["O", 0.9474, 0.4696, 0.4394], ["O", 0.2418, 0.3228, 0.9926], ["O", 0.7265, 0.2885, 0.0795], ["O", 0.6726, 0.0503, 0.0137], ["O", 0.8655, 0.948, 0.171], ["Ti", 0.1043, 0.6915, 0.0988], ["O", 0.7797, 0.8379, 0.9986], ["O", 0.2479, 0.9688, 0.5792], ["O", 0.2358, 0.5745, 0.103], ["O", 0.396, 0.9761, 0.7962], ["O", 0.0586, 0.6548, 0.5707]]}, "structure_after_r2scan": {"lattice_angstrom": [[10.772, -0.182, 0.017], [-0.182, 11.248, 0.156], [0.017, 0.156, 11.317]], "sites_fractional": [["O", 0.2455, 0.2654, 0.4828], ["Ti", 0.4786, 0.7965, 0.2385], ["Ti", 0.0363, 0.0913, 0.8376], ["O", 0.9502, 0.9431, 0.8958], ["Ti", 0.655, 0.195, 0.9369], ["O", 0.7966, 0.7515, 0.7874], ["O", 0.8029, 0.3094, 0.3102], ["Ti", 0.7931, 0.2557, 0.6983], ["O", 0.6816, 0.3575, 0.6451], ["O", 0.0562, 0.8406, 0.1577], ["Ti", 0.4009, 0.3004, 0.3898], ["O", 0.7119, 0.977, 0.61], ["O", 0.9691, 0.9008, 0.6411], ["O", 0.6373, 0.9111, 0.8148], ["O", 0.7888, 0.295, 0.8629], ["Ti", 0.2757, 0.8552, 0.8501], ["O", 0.1361, 0.2635, 0.2147], ["O", 0.3592, 0.2407, 0.7619], ["Ti", 0.6951, 0.9428, 0.1382], ["O", 0.4656, 0.4922, 0.0207], ["O", 0.5558, 0.0065, 0.4393], ["Ti", 0.681, 0.6509, 0.3604], ["O", 0.4192, 0.7522, 0.859], ["O", 0.0765, 0.6201, 0.2489], ["O", 0.498, 0.8535, 0.635], ["O", 0.5322, 0.7406, 0.4088], ["O", 0.1776, 0.5327, 0.4207], ["O", 0.5082, 0.9577, 0.1675], ["O", 0.3824, 0.9061, 0.3387], ["O", 0.632, 0.6555, 0.9224], ["Ti", 0.1005, 0.2853, 0.0572], ["Ti", 0.8357, 0.4097, 0.9803], ["Ti", 0.2888, 0.086, 0.7073], ["O", 0.5953, 0.641, 0.6834], ["O", 0.7606, 0.5359, 0.052], ["O", 0.3419, 0.6828, 0.2783], ["O", 0.3531, 0.4219, 0.2999], ["Ti", 0.4825, 0.0529, 0.3024], ["O", 0.7732, 0.1887, 0.5186], ["Ti", 0.5899, 0.5845, 0.0803], ["O", 0.6582, 0.5419, 0.4752], ["O", 0.4791, 0.7114, 0.0923], ["O", 0.4976, 0.4169, 0.7465], ["O", 0.8646, 0.5198, 0.8563], ["O", 0.9359, 0.3231, 0.629], ["Ti", 0.9834, 0.9175, 0.3066], ["Ti", 0.4277, 0.8335, 0.4865], ["O", 0.5099, 0.2546, 0.9588], ["O", 0.5336, 0.2397, 0.2902], ["Ti", 0.6898, 0.2375, 0.225], ["Ti", 0.8823, 0.3269, 0.4549], ["O", 0.884, 0.1068, 0.7562], ["Ti", 0.2536, 0.5537, 0.2678], ["Ti", 0.1616, 0.1818, 0.3489], ["O", 0.6536, 0.8073, 0.2398], ["Ti", 0.7312, 0.0429, 0.4604], ["O", 0.9652, 0.7039, 0.003], ["O", 0.9875, 0.4015, 0.0429], ["Ti", 0.5459, 0.9953, 0.6992], ["Ti", 0.813, 0.6528, 0.9161], ["O", 0.1277, 0.1801, 0.7092], ["O", 0.857, 0.9625, 0.4037], ["O", 0.228, 0.7682, 0.9915], ["O", 0.027, 0.2501, 0.4399], ["Ti", 0.3471, 0.6314, 0.9781], ["Ti", 0.2294, 0.5758, 0.5635], ["O", 0.8489, 0.6876, 0.3634], ["O", 0.1842, 0.0064, 0.8392], ["Hf", 0.8299, 0.9258, 0.7433], ["O", 0.0584, 0.811, 0.4048], ["Ti", 0.0028, 0.6292, 0.4097], ["Ti", 0.1137, 0.3002, 0.5948], ["O", 0.3962, 0.5488, 0.5622], ["Hf", 0.3872, 0.3742, 0.8893], ["Ti", 0.582, 0.7495, 0.7955], ["Ti", 0.552, 0.5096, 0.6039], ["O", 0.4506, 0.1121, 0.6174], ["O", 0.0912, 0.0382, 0.3238], ["O", 0.6178, 0.5657, 0.2386], ["O", 0.6286, 0.1584, 0.7608], ["Ti", 0.513, 0.2642, 0.6733], ["O", 0.335, 0.1436, 0.3306], ["O", 0.1746, 0.4358, 0.6466], ["Ti", 0.9243, 0.8718, 0.0416], ["O", 0.303, 0.5359, 0.8664], ["O", 0.6866, 0.0762, 0.2647], ["O", 0.0267, 0.1632, 0.9757], ["O", 0.4891, 0.3358, 0.5222], ["Hf", 0.122, 0.8387, 0.5789], ["O", 0.2884, 0.7494, 0.5261], ["O", 0.1902, 0.7849, 0.7432], ["O", 0.9294, 0.4799, 0.4398], ["O", 0.2366, 0.3144, 0.9781], ["O", 0.725, 0.2898, 0.0725], ["O", 0.6775, 0.0562, 0.0157], ["O", 0.8711, 0.9653, 0.1674], ["Ti", 0.1025, 0.6947, 0.1002], ["O", 0.7639, 0.8259, 0.0329], ["O", 0.2336, 0.9904, 0.5888], ["O", 0.2289, 0.5712, 0.0979], ["O", 0.3976, 0.9826, 0.7955], ["O", 0.0668, 0.6557, 0.5662]]}, "run_times": ["r²SCAN and HSE06 on the channel in our DFT code, 2 runs (3 to 12 atoms): 8 to 30 s each on 16 vCPUs (AMD EPYC, Intel Xeon).", "melt and quench of the film with PET-MAD, 16 runs (126 atoms): 794 to 2,657 s each on 4 vCPUs (AMD EPYC, Intel Xeon).", "relaxation of the sheet on the film with PET-MAD and D3, 16 runs (162 atoms): 258 to 628 s each on 4 vCPUs (AMD EPYC, Intel Xeon).", "r²SCAN+rVV10 relaxation of the stack in our DFT code, 16 runs (162 atoms): 73 to 143 s each on 16 vCPUs (AMD EPYC, Intel Xeon).", "melt, quench and vibrations of the glass with PET-MAD, on its energy's gradient, 6 runs (102 atoms): 3,449 to 3,551 s each on 4 vCPUs (AMD EPYC).", "r²SCAN relaxation of the glass in our DFT code, 6 runs (102 atoms): 128 to 396 s each on 16 vCPUs (AMD EPYC, Intel Xeon).", "levels of the glass in our DFT code, once with HSE06 and twice with dielectric-dependent PBE0, 6 runs (102 atoms): 291 to 776 s each on 16 vCPUs (AMD EPYC, Intel Xeon)."]}